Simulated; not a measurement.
{"formula": "La2SnO5", "space_group": "Pnma", "property": "Bader charges", "method": {"name": "r²SCAN, with Bader's analysis of the density", "program": "our DFT code", "known_error": "In our tests on over 100 crystals, our DFT code's and VASP's mean charges of an element differed by 0.01 e in the median, and by about 0.3 e at most, in perchlorates, where our DFT code's match a calculation with all the electrons."}, "notes": ["A Bader charge is not an oxidation state: in a salt it's usually smaller, and in an alloy it also counts how the atoms share the space.", "Our own script averages the atoms' charges, and gives any maximum of the density on a bond between two like atoms of a non-metal or metalloid to those atoms.", "The values leave out spin–orbit coupling.", "The remaining notes are on the crystal's structure and ground state.", "The gap in r²SCAN is typically 20 to 30% too narrow, by our tests."], "values": {"mean_charges_e": {"La": 2.15, "Sn": 2.53, "O": -1.37}, "mean_basin_volumes_Å3": {"La": 18.9, "Sn": 10.8, "O": 15.0}}, "structure": {"cell": {"a": 7.729, "b": 3.896, "c": 16.436}, "sites": [["La", "4c", 0.1204, 0.25, 0.0824], ["La", "4c", 0.1321, 0.25, 0.7445], ["Sn", "4c", 0.1185, 0.25, 0.4286], ["O", "4c", 0.2828, 0.25, 0.3295], ["O", "4c", 0.3448, 0.25, 0.4959], ["O", "4c", 0.3914, 0.25, 0.6719], ["O", "4c", 0.4137, 0.25, 0.9662], ["O", "4c", 0.4122, 0.25, 0.15]], "relaxed_in": "r²SCAN", "starting_structure": "a calculated one from the Alexandria database"}, "ground_state": {"method": "r²SCAN", "program": "our DFT code", "energy_above_hull_meV_per_atom": 54, "magnetic_order": "none"}, "run_times": {"this_property": ["Our DFT code, r²SCAN single point with Bader charges (32 atoms, 80 k-points): 18 s on 16 vCPUs (AMD EPYC)."]}}